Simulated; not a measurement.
{"formula": "BaMgTe2O7", "space_group": "Ama2", "property": "effective masses", "method": {"name": "r²SCAN without spin–orbit coupling or phonons, as the bare bands' conductivity masses, averaged over each edge's carriers at 300 K", "program": "The DFT code and BoltzTraP2 26.3.1", "known_error": "In our tests against HSE06 with spin–orbit coupling, r²SCAN's mean masses were 8% off for the electrons of 12 semiconductors and 13% off for the holes of nine, which were mostly too light."}, "notes": ["A carrier's mass is the harmonic mean over directions.", "The distance to the next band is the least at one k-point, among the states within 0.1 eV of the edge.", "Coordinates of k are in the reciprocal axes of the conventional cell.", "The remaining notes are on the crystal's structure and ground state.", "The gap in r²SCAN is typically 20 to 30% too narrow, by our tests."], "structure": {"cell": {"a": 5.579, "b": 15.279, "c": 7.324}, "sites": [["Ba", "4b", 0.25, 0.2088, 0], ["Mg", "4b", 0.25, 0.1175, 0.4856], ["Te", "4b", 0.25, 0.4221, 0.7383], ["Te", "4b", 0.25, 0.4263, 0.2553], ["O", "4a", 0, 0, 0.125], ["O", "4b", 0.25, 0.364, 0.4975], ["O", "4b", 0.25, 0.4857, 0.9641], ["O", "8c", 0.0057, 0.1439, 0.6879], ["O", "8c", 0.0061, 0.3444, 0.8089]], "relaxed_in": "r²SCAN", "starting_structure": "a measured one from the Crystallography Open Database"}, "values": {"electron_mass_mₑ": 1.1, "electron_masses_by_direction_mₑ": {"along a": 0.51, "along c": 1.4, "along b": 8.8}, "electron_density_of_states_mass_mₑ": 2.4, "effective_density_of_conduction_states_at_300_K_per_cm3": 9.6e+19, "conduction_bottom_at": "near k = (0, 0, 0.42)", "distance_to_the_next_conduction_band_eV": 0.72, "hole_mass_mₑ": 2.3, "hole_masses_by_direction_mₑ": {"along a": 0.92, "along b": 5.6, "along c": 24}, "hole_density_of_states_mass_mₑ": 4.3, "effective_density_of_valence_states_at_300_K_per_cm3": 2.2e+20, "valence_top_at": "Γ", "distance_to_the_next_valence_band_eV": 0.14}, "ground_state": {"method": "r²SCAN", "program": "dft", "energy_above_hull_meV_per_atom": 0, "magnetic_order": "none"}, "run_times": {"this_property": ["r²SCAN single point with band energies, 5 runs (22 atoms, 36 k-points): from 14 s (bands at 36 k-points) to 96 s (bands at 244 k-points) on 16 vCPUs, summing to 3.9 min.", "r²SCAN single point with band energies (22 atoms, 36 k-points, bands at 1 k-point): 14 s on 4 vCPUs (AMD EPYC).", "BoltzTraP2, band interpolation and Boltzmann transport (22 atoms, 5 bands, 378 irreducible k-points): 4 s on 4 vCPUs (AMD EPYC).", "Together these used 64 vCPU-minutes."]}}